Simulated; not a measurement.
{"formula": "ScMnAsO", "space_group": "P4/nmm", "property": "band gap", "method": {"name": "HSE06, without phonons or spin–orbit coupling", "program": "dft", "known_error": "In our tests on 44 magnetic insulators of 3d metals, HSE06 missed the measured gap, mostly an edge of absorption, by 0.7 eV on average, and was usually too wide."}, "notes": ["HSE06 can hold up moments and open a false gap in a compound that is really a metal, as many with one d electron or a mixed valence are.", "The remaining notes are on the crystal's structure and ground state.", "r²SCAN can choose the wrong magnetic order, or give one to a crystal that really has none."], "structure": {"origin_choice": 2, "cell": {"a": 3.8, "c": 8.543}, "sites": [["Sc", "2c", 0.25, 0.25, 0.3907], ["Mn", "2a", 0.75, 0.25, 0], ["As", "2c", 0.25, 0.25, 0.8108], ["O", "2b", 0.75, 0.25, 0.5]], "relaxed_in": "r²SCAN", "starting_structure": "a calculated one from the Open Quantum Materials Database"}, "values": {"band_gap_eV": 0.96, "gap_type": "indirect", "valence_top_at": "Γ", "conduction_bottom_at": "M", "least_direct_gap_eV": 1.56, "least_direct_gap_at": "Γ"}, "ground_state": {"method": "r²SCAN", "program": "dft", "energy_above_hull_meV_per_atom": 99, "band_gap_eV": 0.41, "magnetic_order": "antiferromagnetic"}, "run_times": {"this_property": ["HSE06 single point, 2 runs (8 atoms, 64 k-points, spin-polarised): 19 to 21 s each on 16 vCPUs (AMD EPYC).", "PBEsol+U single point (8 atoms, 18 k-points, spin-polarised): 8 s on 4 vCPUs (AMD EPYC).", "Together these used 11 vCPU-minutes."]}}